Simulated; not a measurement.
{"material": "P6₃/mmc Ho(0001) on Fd-3m LaRu₂(111)", "family": "joints between two conductors", "design": {"substrate": "LaRu2", "film": "Ho", "fit": 1}, "method": "One abrupt interface between two stoichiometric slabs in vacuum, at 0 K, with the film strained to the substrate. Indices are on the axes of each space group's standard setting. Each crystal was relaxed beforehand in r²SCAN+rVV10 in VASP. The learned potential PET-MAD ranked its faces and endings, and with D3 chose the arrangement, and but for magnetic metals and some other magnets set the film's thinning and inner displacements and each slab's far face, which DFT holds as they are. r²SCAN+rVV10 in our DFT code (PAW, 480 eV, dipole correction) relaxed up to 6 Å on each side of the interface, and the same atoms of each slab alone, for up to three pairs of endings. The values are those of the pair with the highest work of separation less the cost of its two cuts, which is the potential's less what the bare slabs gain in DFT.", "check_against_measurements": {"summary": "The works were compared with published values for 30 pairs. The 6 pairs of solid elements, whose values rest on estimated surface energies, were 0.27 J/m² off (root mean square), but the 24 of a metal on a carbide, nitride or boride, mostly measured as liquid drops and then raised by 28% (the median by which the solid metals' calculated surface energies exceed their liquids' measured surface tensions), were 1.3 J/m² too high on average, and their differences hardly beat predicting none (1.15 against 1.26 J/m²). The work functions of 41 faces, nearly all of elements, were 0.31 eV off, and 0.11 eV too low on average. Works between other compounds, and the distance, are unchecked. About a fifth of the library was added after this comparison: most of its magnets, ordered alloys and semimetals, every crystal of over 24 atoms, and those with Pr, Nd or a noble gas.", "properties": {"work of separation": {"bar": "missed, with an error in a change of 1.18 J/m², against a bar of 0.45 and 1.44 for predicting no change", "least_change_taken_as_resolved": "1.45 J/m²"}, "contact potential": {"bar": "missed, with an error in a change of 0.41 eV, against a bar of 0.30 and 0.82 for predicting no change", "least_change_taken_as_resolved": "0.45 eV"}}}, "known_limit": "Where our DFT code holds a lanthanide's 4f shell in the core, it uses pslibrary's PAW files with an added f projector. That projector was set by agreement with VASP, so a repeat in VASP isn't wholly independent.", "warnings": ["The 4f electrons of Ho are held in the core, as for a trivalent atom, by pslibrary's PAW files with an added f projector that was set by agreement with VASP.", "Nothing tests how far the two crystals would react in time, or whether this interface could be grown. Other faces, endings or oxygen contents can give very different values."], "caution": "Some of these results are doubtful; see the notes after them.", "substrate": {"formula": "LaRu2", "space_group": "Fd-3m", "lattice_lengths_A": [7.657, 7.657, 7.657], "face": "(111)", "cells_in_the_ending": 1, "outer_planes_before_relaxing": "Ru, La at 0.6 Å, Ru₃ at 2.2 Å", "on_the_relaxed_bare_face": "each element's outermost atom lies at a depth of 0.0 Å for La and 0.0 Å for Ru", "bare_work_function_eV": 2.81}, "film": {"formula": "Ho", "space_group": "P6_3/mmc", "lattice_lengths_A": [3.595, 3.595, 5.544], "face": "(0001)", "cells_in_the_ending": 1, "outer_planes_before_relaxing": "Ho, Ho at 2.8 Å", "note": "The lattice lengths are the unstrained crystal's, and the bare levels the strained film's.", "bare_work_function_eV": 3.41}, "fit": "7 cells of Ho(0001) on 3 of LaRu₂(111), with [5-4-10] along [1-21], in 76.2 Å² and 89 atoms; the film is strained by −1.4% and −1.4% in the plane and +1.2% along its normal", "values": {"work_of_separation_J_per_m2": 3.16, "shortest_distance_across_A": 2.38, "contact_potential_eV": 0.59}, "standard_errors": {}, "definitions": {"work_of_separation_J_per_m2": "The energy to part the interface into two relaxed slabs, with the film still strained.", "shortest_distance_across_A": "The shortest distance between an atom of the substrate and one of the film.", "contact_potential_eV": "The film's work function less the substrate's, on the bare faces that join."}, "search": ["the learned potential PET-MAD, with D3's dispersion, relaxed 32 placings of 2 pairs of endings, and has a work of separation of 3.01 J/m² for this one", "LaRu₂ ends, before relaxing and in one cell of its face, in Ru, La at 0.6 Å, Ru₃ at 2.2 Å", "Ho ends, before relaxing and in one cell of its face, in Ho, Ho at 2.8 Å", "the potential has no spin, and was given Y in place of Ho"], "other_endings": ["in the same DFT with LaRu₂ ending in La, Ru₃ at 1.7 Å, which ranks 0.81 J/m² behind: contact potential +1.34 eV and work of separation 2.32 J/m², with a bare work function of 2.07 eV for LaRu₂ and Ho–Ru nearest across (its joined cell's furthest atom, of Ho, moved 1.33 Å; less sure, for a rearranged joined cell and a slab that may have changed form)"], "bonding": "shortest distance across 2.38 Å (Ho–Ru, the film's atom first); contacts within 1.17 times their covalent radii and 0.7 Å of both atoms' shortest: Ho–Ru 23.6 per nm² at 2.38–3.03 Å, Ho–La 13.1 per nm² at 3.26–3.38 Å", "structure": {"cell_A": [[0.0, 9.378, 0.0], [-8.122, -4.689, 0.0], [0.0, 0.0, 40.32]], "symbols": "La Ru Ru Ru La Ru La Ru Ru Ru La Ru La Ru Ru Ru La Ru La Ru Ru Ru La Ru La Ru Ru Ru La Ru La Ru Ru Ru La Ru La Ru Ru Ru La Ru La Ru Ru Ru La Ru La Ru Ru Ru La Ru Ho Ho Ho Ho Ho Ho Ho Ho Ho Ho Ho Ho Ho Ho Ho Ho Ho Ho Ho Ho Ho Ho Ho Ho Ho Ho Ho Ho Ho Ho Ho Ho Ho Ho Ho", "substrate_atoms": 54, "positions_from_the_learned_potential_A": [[-5.42, -0.0, 7.08], [-4.04, 2.32, 8.58], [-6.77, 2.33, 8.59], [-2.71, 0.0, 8.59], [-5.43, -0.0, 10.33], [-5.43, 3.12, 10.77], [-2.71, 1.56, 11.41], [-6.77, 3.91, 13.05], [-4.06, 3.91, 13.05], [-5.41, 1.56, 13.05], [-2.62, 1.55, 14.71], [-5.41, 0.09, 15.25], [-5.42, 3.15, 15.57], [-1.32, 0.81, 17.56], [-4.04, 0.73, 17.39], [-2.63, 3.1, 17.41], [-5.43, 3.09, 18.61], [-2.86, 1.56, 19.63], [-0.0, 9.37, 7.08], [-6.75, -2.37, 8.58], [-1.36, 2.33, 8.59], [-5.42, 4.69, 8.59], [-0.01, -0.0, 10.33], [-0.01, 3.12, 10.77], [-5.42, -3.13, 11.41], [-1.35, 3.91, 13.05], [-6.77, -0.78, 13.05], [-8.12, -3.13, 13.05], [-5.41, -3.02, 14.71], [-8.05, 4.69, 15.25], [-8.11, -1.53, 15.87], [-4.03, 5.51, 17.39], [-6.79, -3.83, 17.42], [-5.44, -1.56, 17.57], [-0.0, 3.12, 19.29], [-5.38, 6.1, 19.63], [-2.71, 4.69, 7.08], [-1.34, 7.01, 8.58], [-4.07, 7.02, 8.59], [-0.01, 4.69, 8.59], [-2.72, 4.68, 10.33], [-2.72, -1.57, 10.77], [-0.01, 6.25, 11.41], [-4.06, -0.78, 13.05], [-1.35, -0.78, 13.05], [-2.71, 6.25, 13.05], [-0.07, 6.23, 14.72], [-2.77, 4.67, 15.26], [-2.7, -1.54, 15.86], [-6.82, 0.72, 17.42], [-1.37, 5.45, 17.57], [-0.07, 7.82, 17.39], [-2.72, 7.81, 19.17], [-8.04, 1.66, 19.64], [-7.73, -3.61, 33.24], [-1.17, -0.25, 30.45], [-7.74, -3.6, 27.55], [-1.05, -0.36, 24.55], [-7.99, 4.66, 20.08], [-4.25, 6.44, 33.24], [-5.81, 5.11, 30.45], [-4.26, 6.45, 27.55], [-5.89, 5.12, 24.86], [-5.13, -2.82, 22.0], [-5.41, 3.09, 33.24], [-6.97, 1.76, 30.45], [-5.42, 3.1, 27.55], [-6.94, 1.68, 24.86], [-5.44, 3.1, 22.04], [-0.77, 7.11, 33.24], [-2.33, 5.78, 30.45], [-0.78, 7.12, 27.55], [-2.5, 5.72, 24.56], [-0.47, 6.33, 22.0], [-1.93, 3.76, 33.24], [-3.49, 2.43, 30.45], [-1.94, 3.77, 27.55], [-3.44, 2.49, 24.87], [-2.81, 4.54, 20.08], [-3.09, 0.41, 33.24], [-4.65, -0.92, 30.45], [-3.1, 0.42, 27.55], [-4.61, -0.76, 24.56], [-2.56, 1.15, 22.01], [-6.57, -0.26, 33.24], [-0.01, 3.1, 30.45], [-6.58, -0.25, 27.55], [-0.01, 3.1, 24.2], [-5.49, 0.11, 20.1]], "relaxed_positions_A": [[-5.42, -0.0, 7.08], [-4.04, 2.32, 8.58], [-6.77, 2.33, 8.59], [-2.71, 0.0, 8.59], [-5.43, -0.0, 10.33], [-5.43, 3.12, 10.77], [-2.71, 1.56, 11.41], [-6.77, 3.91, 13.05], [-4.06, 3.91, 13.05], [-5.41, 1.56, 13.05], [-2.69, 1.56, 14.67], [-5.44, 0.07, 15.33], [-5.44, 3.15, 15.63], [-1.36, 0.79, 17.52], [-4.01, 0.76, 17.44], [-2.66, 3.09, 17.45], [-5.42, 3.12, 18.67], [-2.82, 1.59, 19.7], [-0.0, 9.37, 7.08], [-6.75, -2.37, 8.58], [-1.36, 2.33, 8.59], [-5.42, 4.69, 8.59], [-0.01, -0.0, 10.33], [-0.01, 3.12, 10.77], [-5.42, -3.13, 11.41], [-1.35, 3.91, 13.05], [-6.77, -0.78, 13.05], [-8.12, -3.13, 13.05], [-5.44, -3.06, 14.67], [-8.11, 4.69, 15.34], [-8.16, -1.53, 15.79], [-4.05, 5.54, 17.44], [-6.78, -3.82, 17.45], [-5.45, -1.59, 17.54], [-0.02, 3.13, 19.18], [-5.39, 6.1, 19.71], [-2.71, 4.69, 7.08], [-1.34, 7.01, 8.58], [-4.07, 7.02, 8.59], [-0.01, 4.69, 8.59], [-2.72, 4.68, 10.33], [-2.72, -1.57, 10.77], [-0.01, 6.25, 11.41], [-4.06, -0.78, 13.05], [-1.35, -0.78, 13.05], [-2.71, 6.25, 13.05], [-0.06, 6.26, 14.68], [-2.77, 4.69, 15.33], [-2.74, -1.54, 15.8], [-6.82, 0.74, 17.44], [-1.36, 5.51, 17.55], [-0.08, 7.78, 17.45], [-2.72, 7.81, 19.22], [-8.01, 1.64, 19.71], [-7.72, -3.6, 33.1], [-1.16, -0.24, 30.31], [-7.73, -3.59, 27.4], [-1.0, -0.4, 24.49], [-8.01, 4.65, 20.01], [-4.24, 6.45, 33.1], [-5.8, 5.12, 30.31], [-4.25, 6.46, 27.4], [-5.87, 5.11, 24.82], [-5.35, -2.78, 22.03], [-5.4, 3.1, 33.1], [-6.96, 1.77, 30.31], [-5.41, 3.11, 27.4], [-6.9, 1.71, 24.82], [-5.43, 3.12, 22.05], [-0.76, 7.12, 33.1], [-2.32, 5.79, 30.31], [-0.77, 7.13, 27.4], [-2.52, 5.74, 24.48], [-0.32, 6.12, 22.03], [-1.92, 3.77, 33.1], [-3.48, 2.44, 30.31], [-1.93, 3.78, 27.4], [-3.48, 2.52, 24.83], [-2.8, 4.61, 20.02], [-3.08, 0.42, 33.1], [-4.64, -0.91, 30.31], [-3.09, 0.43, 27.4], [-4.59, -0.72, 24.5], [-2.46, 1.31, 22.04], [-6.56, -0.25, 33.1], [0.0, 3.11, 30.31], [-6.57, -0.24, 27.4], [-0.01, 3.1, 24.4], [-5.44, 0.11, 20.0]], "largest_force_eV_per_A": 0.068}, "notes_on_the_results": {"warnings": ["The joined cell has rearranged, moving an atom of Ho in Ho by 2.1 Å, and another search could end elsewhere.", "The crystals have begun to react or mix, and the values include that. These atoms have lost at least half of their shortest bonds to their own crystal, and are bonded to the other: 3 Ho of Ho (from Ho to Ru)."]}, "run_times": ["structure search with the learned potential PET-MAD and D3 (89 atoms): 188 s on 16 vCPUs (Intel Xeon).", "r²SCAN+rVV10 relaxation of a slab in our DFT code, 2 runs (35 to 89 atoms): 84 to 328 s each on 16 vCPUs (Intel Xeon).", "r²SCAN+rVV10 single point of a slab in our DFT code, 2 runs (35 to 89 atoms): 79 to 731 s each on 16 vCPUs (Intel Xeon).", "r²SCAN+rVV10 relaxation of a slab in our DFT code, 3 runs (54 to 89 atoms): 163 to 900 s each on 16 vCPUs (AMD EPYC, Intel Xeon).", "r²SCAN+rVV10 single point of a slab in our DFT code, 3 runs (54 to 89 atoms): 188 to 1,492 s each on 16 vCPUs (AMD EPYC, Intel Xeon)."]}